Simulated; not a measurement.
{"formula": "ZrSnTe", "space_group": "P4/nmm", "property": "Seebeck coefficient against doping and temperature", "of": {"carriers": "holes"}, "method": {"name": "Boltzmann equation at a constant relaxation time, on r²SCAN's bands with spin–orbit coupling", "program": "The DFT code and BoltzTraP2 26.3.1", "known_error": "In our tests on six undoped semimetals at 300 K, it had the wrong sign in four, and missed the measured coefficients by 9 to 177 μV/K. In later tests with the DFT code on ScAs and WSi₂, whose bands overlap by over 1 eV, it had the right signs, and missed their small coefficients by up to 7 μV/K. Our only test on a doped crystal whose bands overlap by over 0.1 eV in r²SCAN was Cu₃SbSe₄, which is really a semiconductor, and there it missed measured coefficients by up to 340 μV/K."}, "notes": ["BoltzTraP2 interpolated the bands from 668 k-points that symmetry leaves distinct, and misses further points near the edges by about 9 meV.", "Each mass is that of one parabolic band with as many holes and the same conductivity or Seebeck coefficient. Those are of the holes alone, and count the undoped crystal's own among them.", "The values without an axis are for grains of all orientations side by side.", "While one sign of carrier conducts, the coefficient depends on how the relaxation time changes with energy, and not on its length. The second set of values has scattering in proportion to the density of states, which in doped crystals missed measurements by more, nearly always falling short, and sometimes had the wrong sign. Among undoped semimetals it had the measured sign in CoSi, NbP, NbAs, TaAs and ScAs, but on r²SCAN's bands not in Fe₂VAl.", "Doping only moves the Fermi level in the static crystal's bands, which is crude at 10²¹ per cm³. Phonon drag and polarons are left out, and whether the crystal can be so doped or so heated isn't calculated."], "caution": "Some of these results are doubtful; see the notes after them.", "values": {"net_doping_per_cm3": [1e+18, 1e+19, 1e+20, 1e+21], "seebeck_coefficient_microvolt_per_K": {"300 K": [6, 8, 25, 37], "600 K": [17, 18, 26, 49], "900 K": [24, 25, 29, 47]}, "seebeck_coefficient_with_scattering_by_density_of_states_microvolt_per_K": {"300 K": [19, 20, 28, 31], "600 K": [38, 38, 43, 53], "900 K": [50, 50, 53, 58]}, "seebeck_coefficient_by_axis_microvolt_per_K": {"a": {"300 K": [9, 10, 27, 37], "600 K": [19, 20, 28, 50], "900 K": [26, 26, 30, 48]}, "c": {"300 K": [-38, -37, -28, 27], "600 K": [-27, -27, -22, 18], "900 K": [-18, -18, -16, 9]}}, "conductivity_over_relaxation_time_1e18_per_ohm_m_s": {"300 K": [82, 82, 84, 180], "600 K": [120, 120, 120, 170], "900 K": [140, 140, 140, 180]}, "conductivity_over_relaxation_time_by_axis_1e18_per_ohm_m_s": {"a": {"300 K": [120, 120, 120, 260], "600 K": [170, 170, 170, 250], "900 K": [200, 200, 200, 260]}, "c": {"300 K": [12, 12, 11, 15], "600 K": [14, 14, 14, 15], "900 K": [16, 16, 15, 15]}}, "undoped_seebeck_coefficient_microvolt_per_K": {"300 K": 6, "600 K": 17, "900 K": 24}, "undoped_seebeck_coefficient_with_scattering_by_density_of_states_microvolt_per_K": {"300 K": 19, "600 K": 38, "900 K": 50}, "undoped_seebeck_coefficient_by_axis_microvolt_per_K": {"a": {"300 K": 9, "600 K": 19, "900 K": 26}, "c": {"300 K": -38, "600 K": -27, "900 K": -18}}, "undoped_conductivity_over_relaxation_time_1e18_per_ohm_m_s": {"300 K": 82, "600 K": 120, "900 K": 140}, "undoped_conductivity_over_relaxation_time_by_axis_1e18_per_ohm_m_s": {"a": {"300 K": 120, "600 K": 170, "900 K": 200}, "c": {"300 K": 12, "600 K": 14, "900 K": 16}}, "undoped_carriers_of_each_sign_per_cm3": {"300 K": 2.1e+20, "600 K": 3.5e+20, "900 K": 5.2e+20}, "fermi_level_below_the_valence_band_top_eV": {"300 K": [0.14, 0.14, 0.15, 0.26], "600 K": [0.15, 0.15, 0.16, 0.26], "900 K": [0.15, 0.15, 0.16, 0.26]}, "conductivity_mass_in_electron_masses": {"300 K": [0.15, 0.15, 0.15, 0.16], "600 K": [0.16, 0.16, 0.16, 0.18], "900 K": [0.18, 0.18, 0.18, 0.21]}, "seebeck_mass_in_electron_masses": {"300 K": [2.0, 2.0, 2.0, 1.4], "600 K": [1.6, 1.6, 1.6, 1.3], "900 K": [1.3, 1.3, 1.3, 1.1]}, "highest_power_factor_over_relaxation_time_1e10_W_per_m_K2_s": {"300 K": 34, "600 K": 43, "900 K": 39}, "doping_at_that_power_factor_per_cm3": {"300 K": 6e+20, "600 K": 9e+20, "900 K": 1e+21}, "seebeck_coefficient_at_that_power_factor_microvolt_per_K": {"300 K": 52, "600 K": 51, "900 K": 47}, "overlap_of_these_bands_eV": 0.23}, "structure": {"origin_choice": 2, "cell": {"a": 4.095, "c": 8.785}, "sites": [["Zr", "2c", 0.25, 0.25, 0.2635], ["Sn", "2a", 0.75, 0.25, 0], ["Te", "2c", 0.25, 0.25, 0.6198]], "relaxed_in": "r²SCAN", "starting_structure": "a calculated one from the Materials Project"}, "ground_state": {"method": "r²SCAN", "program": "dft", "energy_above_hull_meV_per_atom": 0, "magnetic_order": "none"}, "notes_on_the_results": {"notes": ["The undoped crystal's own electrons and holes change the coefficient by 10 μV/K or more up to 10²⁰ per cm³ at 300 K, up to 10²¹ at 600 K and up to 10²¹ at 900 K, and the second set's often at heavier doping and lower temperature too. Those values hang on the overlap, and on giving electrons and holes the same relaxation time. r²SCAN can close a real gap. HSE06 gives these bands no gap.", "The bands have an overlap of 0.23 eV, against an overlap of 0.24 eV without spin–orbit coupling. A narrow gap or an overlap can change much with the method, and these results with it.", "Within 0.3 eV of their top, the valence bands have maxima at a point near k = (0.36, 0, 0.5) (4 valleys) and at a point near k = (0.31, 0.08, 0) (8 valleys, 0.14 eV lower). Here k is in the reciprocal axes of the conventional cell. Valleys with a barrier of under 15 meV between them count as one.", "If the real crystal has a gap, even HSE06 may leave it too narrow or closed, since the structure was relaxed without one, which can move the bonds that set it.", "The undoped values hang on the overlap, and the coefficient above all on the assumption that electrons and holes have the same relaxation time.", "The highest power factor is sought among the dopings of 10¹⁷ to 10²¹ per cm³ that give the coefficient the carriers' own sign, and leave the Fermi level within 0.5 eV of the overlap. At 900 K it is still rising at one of those limits. At 300, 600 and 900 K its coefficient is under 100 μV/K in size, so the carriers' own conduction of heat would leave a poor thermoelectric."]}, "run_times": {"this_property": ["r²SCAN+SOC single point with band energies, 4 runs (6 atoms, 384 k-points): from 13 s (bands at 40 k-points) to 46 s (bands at 264 k-points) on 16 vCPUs, summing to 1.8 min.", "BoltzTraP2, band interpolation and Boltzmann transport (6 atoms, 9 bands, 668 irreducible k-points): 19 s on 4 vCPUs (Intel Xeon).", "BoltzTraP2, band interpolation and search for valleys (6 atoms, 9 bands, 668 irreducible k-points): 17 s on 4 vCPUs (Intel Xeon).", "Together these used 30 vCPU-minutes."]}}